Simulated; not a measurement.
{"formula": "SrPdPt2Si2", "space_group": "P-3m1", "property": "Bader charges", "method": {"name": "r²SCAN, with Bader's analysis of the density", "program": "our DFT code", "known_error": "In our tests on over 100 crystals, our DFT code's and VASP's mean charges of an element differed by 0.01 e in the median, and by about 0.3 e at most, in perchlorates, where our DFT code's match a calculation with all the electrons."}, "notes": ["A Bader charge is not an oxidation state: in a salt it's usually smaller, and in an alloy it also counts how the atoms share the space.", "Our own script averages the atoms' charges, and gives any maximum of the density on a bond between two like atoms of a non-metal or metalloid to those atoms.", "Electrons between the atoms, as in an electride, count as an atom's unless the density has a maximum there.", "The values leave out spin–orbit coupling."], "values": {"mean_charges_e": {"Sr": 1.45, "Pd": -0.14, "Pt": -1.57, "Si": 0.92}, "mean_basin_volumes_Å3": {"Sr": 18.8, "Pd": 15.1, "Pt": 25.4, "Si": 13.3}}, "structure": {"cell": {"a": 4.184, "c": 7.332}, "sites": [["Sr", "1a", 0, 0, 0], ["Pd", "1b", 0, 0, 0.5], ["Pt", "2d", "1/3", "2/3", 0.3157], ["Si", "2d", "1/3", "2/3", 0.6727]], "relaxed_in": "r²SCAN", "starting_structure": "a calculated one from the Alexandria database"}, "ground_state": {"method": "r²SCAN", "program": "our DFT code", "energy_above_hull_meV_per_atom": 33, "magnetic_order": "none"}, "run_times": {"this_property": ["Our DFT code, r²SCAN single point with Bader charges (6 atoms, 972 k-points): 18 s on 4 vCPUs (AMD EPYC)."]}}